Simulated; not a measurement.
{"property": "how strain changes a point defect's energies", "host": "bcc Nb", "formula": "Nb", "defect": "Y on a site of Nb", "symbol": "Y_Nb", "method": "Plane-wave PAW DFT, in a supercell of 128 sites with 6×6×6 k-points, Methfessel–Paxton smearing of 0.2 eV and the defect's own symmetry, at 0 K and without vibrations, dispersion or spin–orbit coupling. It started on that site and was rattled and relaxed, and no other site was searched. PBEsol relaxed the atoms to 0.005 eV/Å without strain, and to 0.01 at each strain of the series. r²SCAN and RPBE each moved the atoms again, without strain. Each method has its own lattice and elastic constants, and its cutoff's middle is 390 eV in PBEsol, 450 eV in r²SCAN and 390 eV in RPBE. Each relaxed cell was searched for lower electronic states of that symmetry. A strained one starts from the unstrained structure and magnetic order, so another form may come lower under strain. Dipoles come from the stress less the perfect supercell's, averaged over the defect's own symmetry.", "known_error": "On about 4×4×4 k-points the main method (PBEsol, or RPBE in Fe, Co and Ni) missed 63 measured volumes of solutes and vacancies in elemental metals by just over 25% of their mean size on average, with every clear sign right, which narrowly fails a mark that was set beforehand. It was worst in iron and for both vacancies that were checked, whose contractions came out about twice the measured ones. No compound was checked. The series' departures from straight lines depend on the k-mesh, and are unsure.", "definitions": "Strain and stress are positive in tension. The conventional cell's a lies along x and its b in the plane of x and y, and tensors are listed as xx, yy, zz, yz, xz and xy. The elastic dipole is minus the formation energy's slope in the strain, with the atoms' chemical potentials fixed. The relaxation volume is that energy's slope in the pressure, where 1 Å³ is 6.24 meV/GPa. It's the crystal's change of volume at a fixed number of sites. An atom's listed neighbours are only its nearest, and may leave out bonds that are over about a tenth longer. Under biaxial strain the crystal is a film on the named plane with a free face, and under uniaxial stress a bar along the named direction with free sides, both by linear elasticity.", "notes": ["PBEsol's C44 for niobium is about half the measured one.", "At some strains the program doubted the state or energy of the defect (unfinished search for lower states)."], "host_crystal": {"space_group": "Im-3m", "a_b_c_Å": {"PBEsol": [3.271, 3.271, 3.271], "r²SCAN": [3.303, 3.303, 3.303], "RPBE": [3.329, 3.329, 3.329]}, "volume_per_atom_Å3": {"PBEsol": 17.51, "r²SCAN": 18.02, "RPBE": 18.45}, "bulk_modulus_GPa": {"PBEsol": 182, "r²SCAN": 175, "RPBE": 163}, "elastic_constants_in_PBEsol_GPa": {"C11": 265, "C12": 141, "C44": 15}}, "structure_in_PBEsol": {"point_group_within_0.04_Å": "m-3m", "in_words": "One Y has 8 Nb at 2.95 Å and 6 Nb at 3.29 to 3.30 Å, and lies on a site of Nb, which in the perfect crystal has 8 neighbours at a mean 2.83 Å.", "nearest_atoms_Å": ["Y 0.00 0.00 0.00", "Nb 1.71 1.71 -1.71", "Nb -1.71 -1.71 -1.71", "Nb -1.71 -1.71 1.71", "Nb -1.71 1.71 -1.71", "Nb 1.71 1.71 1.71", "Nb 1.71 -1.71 -1.71", "Nb 1.71 -1.71 1.71", "Nb -1.71 1.71 1.71", "Nb 3.30 0.00 0.00", "Nb -3.29 0.00 0.00", "Nb 0.00 3.30 0.00", "Nb 0.00 0.00 3.29", "Nb 0.00 -3.29 0.00", "Nb 0.00 0.00 -3.30"]}, "Bader_charges_and_volumes_in_PBEsol": "Y +0.93 e and 15.5 Å³", "elastic_dipole_eV": {"PBEsol": [9.6, 9.6, 9.6, 0.0, 0.0, 0.0], "r²SCAN": [10.8, 10.8, 10.8, 0.0, 0.0, 0.0], "RPBE": [10.4, 10.4, 10.4, 0.0, 0.0, 0.0]}, "relaxation_volume_Å3": {"PBEsol": 8.4, "r²SCAN": 9.9, "RPBE": 10.3}, "slopes_of_the_formation_energy": {"meV_per_%_of_biaxial_strain": {"(1 1 0)": {"PBEsol": -47, "r²SCAN": -50, "RPBE": -55}}, "meV_per_%_of_strain_under_uniaxial_stress": {"[1 0 0]": {"PBEsol": -29, "r²SCAN": -32, "RPBE": -31}}}, "agreement_of_the_methods": "Each of the defect's volumes and slopes has 3 methods. Of the 3 that aren't close to zero, they agree on every sign, and their range is a median 14% of the largest size.", "series_in_PBEsol": {"hydrostatic_pressure": {"volume_change_%": [-1.5, 0.0, 1.5], "pressure_GPa": [2.82, 0.0, -2.65], "defect": {"change_in_formation_energy_meV": [142, 0, -146], "mean_distance_from_Y_to_its_14_nearest_Nb_Å": [3.078, 3.1, 3.124]}}, "biaxial_strain_on_(1 1 0)": {"strain_%": [-2.0, -1.0, 0.0, 1.0, 2.0], "stress_GPa": [-2.98, -1.47, 0.0, 1.09, 1.8], "volume_change_per_unit_strain": 0.49, "defect": {"change_in_formation_energy_meV": [94, 46, 0, -48, -89], "mean_distance_from_Y_to_its_14_nearest_Nb_Å": [3.083, 3.092, 3.1, 3.107, 3.112]}}, "uniaxial_stress_along_[1 0 0]": {"strain_%": [-1.0, 0.0, 1.0], "stress_GPa": [-1.64, 0.0, 1.69], "volume_change_per_unit_strain": 0.3, "defect": {"change_in_formation_energy_meV": [28, 0, -30], "mean_distance_from_Y_to_its_14_nearest_Nb_Å": [3.095, 3.1, 3.105]}}}, "run_times": ["PBEsol relaxation, in the DFT code (128 atoms): 124 s on 32 vCPUs (AMD EPYC).", "PBEsol relaxation and search for lower states of the perfect supercell, in the DFT code (128 atoms): 96 s on 32 vCPUs (AMD EPYC).", "PBEsol relaxation and search for lower states, in the DFT code, in which at least one calculation stopped for want of memory (128 atoms): 650 s on 32 vCPUs (AMD EPYC).", "PBEsol relaxation and search for lower states, in the DFT code (128 atoms): 1,065 s on 32 vCPUs (AMD EPYC).", "PBEsol relaxations and searches for lower states under strain of the perfect supercell, in the DFT code, 3 runs (128 atoms): 195 to 1,196 s each on 32 vCPUs (AMD EPYC).", "PBEsol relaxations and searches for lower states under strain, in the DFT code, in which at least one calculation stopped for want of memory, 5 runs (128 atoms): 813 to 4,734 s each on 32 vCPUs (AMD EPYC, AMD EPYC 9755, Intel Xeon).", "PBEsol relaxations and searches for lower states under strain, in the DFT code (128 atoms): 3,489 s on 32 vCPUs (Intel Xeon).", "r²SCAN relaxation and search for lower states of the perfect supercell, in the DFT code (128 atoms): 121 s on 32 vCPUs (AMD EPYC).", "r²SCAN relaxation and search for lower states, in the DFT code (128 atoms): 792 s on 32 vCPUs (AMD EPYC 9755).", "RPBE relaxation and search for lower states of the perfect supercell, in the DFT code (128 atoms): 129 s on 32 vCPUs (AMD EPYC).", "RPBE relaxation and search for lower states, in the DFT code (128 atoms): 409 s on 32 vCPUs (AMD EPYC 9755)."]}